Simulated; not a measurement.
{"formula": "C3H16Cd2N2O14S3", "space_group": "P-1", "property": "electric field gradients and quadrupole couplings", "method": {"name": "r²SCAN+rVV10", "program": "dft", "known_error": "In our tests on 74 crystals, 83 quadrupole couplings of various elements lay typically 10% from the measured ones, and within 25% four times in five, though small ones can be far off."}, "notes": ["The gradients are for atoms at rest. Vzz is the tensor's principal value of largest size. A coupling is the size of eQVzz/h, for the isotope's tabulated quadrupole moment Q (Stone, IAEA, INDC(NDS)-0833, 2021). A site's number counts its element's sites in the structure's order.", "Our tests had no ²H, and no ¹⁴N in a molecule. Where water or a CH₃, NH₃ or NH₄ group turns, a measured coupling is an average, and can be far smaller.", "The remaining notes are on the crystal's structure and ground state.", "The gap in r²SCAN+rVV10 is typically 20 to 30% too narrow, by our tests."], "caution": "Some of these results are doubtful; see the notes after them.", "values": {"sites": {"N1": {"Vzz_1e21_V_per_m2": 1.72, "asymmetry": 0.5, "Vzz_axis": "towards a neighbouring C", "isotope": "14N", "quadrupole_coupling_size_MHz": 0.848, "highest_NQR_line_MHz": 0.743}, "N2": {"Vzz_1e21_V_per_m2": 2.23, "asymmetry": 0.19, "Vzz_axis": "towards a neighbouring C", "isotope": "14N", "quadrupole_coupling_size_MHz": 1.1, "highest_NQR_line_MHz": 0.881}, "H1": {"Vzz_1e21_V_per_m2": 2.82, "asymmetry": 0.02, "isotope": "2H", "quadrupole_coupling_size_MHz": 0.195, "highest_NQR_line_MHz": 0.147}, "H2": {"Vzz_1e21_V_per_m2": 3.49, "asymmetry": 0.09, "isotope": "2H", "quadrupole_coupling_size_MHz": 0.241, "highest_NQR_line_MHz": 0.186}, "H3": {"Vzz_1e21_V_per_m2": 3.03, "asymmetry": 0.12, "isotope": "2H", "quadrupole_coupling_size_MHz": 0.209, "highest_NQR_line_MHz": 0.164}, "H4": {"Vzz_1e21_V_per_m2": 3.1, "asymmetry": 0.03, "isotope": "2H", "quadrupole_coupling_size_MHz": 0.214, "highest_NQR_line_MHz": 0.162}, "H5": {"Vzz_1e21_V_per_m2": 2.7, "asymmetry": 0.04, "isotope": "2H", "quadrupole_coupling_size_MHz": 0.187, "highest_NQR_line_MHz": 0.142}, "H6": {"Vzz_1e21_V_per_m2": 2.72, "asymmetry": 0.02, "isotope": "2H", "quadrupole_coupling_size_MHz": 0.188, "highest_NQR_line_MHz": 0.142}, "H7": {"Vzz_1e21_V_per_m2": 2.82, "asymmetry": 0.01, "isotope": "2H", "quadrupole_coupling_size_MHz": 0.195, "highest_NQR_line_MHz": 0.147}, "H8": {"Vzz_1e21_V_per_m2": 2.66, "asymmetry": 0.1, "isotope": "2H", "quadrupole_coupling_size_MHz": 0.184, "highest_NQR_line_MHz": 0.142}, "H9": {"Vzz_1e21_V_per_m2": 3.4, "asymmetry": 0.15, "isotope": "2H", "quadrupole_coupling_size_MHz": 0.235, "highest_NQR_line_MHz": 0.185}, "H10": {"Vzz_1e21_V_per_m2": 2.72, "asymmetry": 0.02, "isotope": "2H", "quadrupole_coupling_size_MHz": 0.188, "highest_NQR_line_MHz": 0.142}, "H11": {"Vzz_1e21_V_per_m2": 2.77, "asymmetry": 0.04, "isotope": "2H", "quadrupole_coupling_size_MHz": 0.191, "highest_NQR_line_MHz": 0.145}, "H12": {"Vzz_1e21_V_per_m2": 3.66, "asymmetry": 0.1, "isotope": "2H", "quadrupole_coupling_size_MHz": 0.253, "highest_NQR_line_MHz": 0.196}, "H13": {"Vzz_1e21_V_per_m2": 2.71, "asymmetry": 0.08, "isotope": "2H", "quadrupole_coupling_size_MHz": 0.187, "highest_NQR_line_MHz": 0.144}, "H14": {"Vzz_1e21_V_per_m2": 2.72, "asymmetry": 0.03, "isotope": "2H", "quadrupole_coupling_size_MHz": 0.188, "highest_NQR_line_MHz": 0.143}, "H15": {"Vzz_1e21_V_per_m2": 2.69, "asymmetry": 0.08, "isotope": "2H", "quadrupole_coupling_size_MHz": 0.186, "highest_NQR_line_MHz": 0.143}, "H16": {"Vzz_1e21_V_per_m2": 2.69, "asymmetry": 0.06, "isotope": "2H", "quadrupole_coupling_size_MHz": 0.186, "highest_NQR_line_MHz": 0.142}, "Cd1": {"Vzz_1e21_V_per_m2": 3.13, "asymmetry": 0.94}, "Cd2": {"Vzz_1e21_V_per_m2": -3.07, "asymmetry": 0.73}, "C1": {"Vzz_1e21_V_per_m2": 3.84, "asymmetry": 0.28}, "C2": {"Vzz_1e21_V_per_m2": -0.78, "asymmetry": 0.64}, "C3": {"Vzz_1e21_V_per_m2": 3.74, "asymmetry": 0.31}, "S1": {"Vzz_1e21_V_per_m2": -0.27, "asymmetry": 0.38, "isotope": "33S", "quadrupole_coupling_size_MHz": 0.446, "highest_NQR_line_MHz": 0.229}, "S2": {"Vzz_1e21_V_per_m2": -1.27, "asymmetry": 0.82, "isotope": "33S", "quadrupole_coupling_size_MHz": 2.13, "highest_NQR_line_MHz": 1.18}, "S3": {"Vzz_1e21_V_per_m2": 0.81, "asymmetry": 0.68, "isotope": "33S", "quadrupole_coupling_size_MHz": 1.36, "highest_NQR_line_MHz": 0.732}, "O1": {"Vzz_1e21_V_per_m2": -12.2, "asymmetry": 0.84, "isotope": "17O", "quadrupole_coupling_size_MHz": 7.52, "highest_NQR_line_MHz": 2.04}, "O2": {"Vzz_1e21_V_per_m2": 14.0, "asymmetry": 0.12, "isotope": "17O", "quadrupole_coupling_size_MHz": 8.66, "highest_NQR_line_MHz": 2.59}, "O3": {"Vzz_1e21_V_per_m2": 13.8, "asymmetry": 0.23, "isotope": "17O", "quadrupole_coupling_size_MHz": 8.55, "highest_NQR_line_MHz": 2.54}, "O4": {"Vzz_1e21_V_per_m2": 12.9, "asymmetry": 0.1, "isotope": "17O", "quadrupole_coupling_size_MHz": 7.98, "highest_NQR_line_MHz": 2.39}, "O5": {"Vzz_1e21_V_per_m2": 13.6, "asymmetry": 0.28, "isotope": "17O", "quadrupole_coupling_size_MHz": 8.42, "highest_NQR_line_MHz": 2.49}, "O6": {"Vzz_1e21_V_per_m2": 13.4, "asymmetry": 0.33, "isotope": "17O", "quadrupole_coupling_size_MHz": 8.27, "highest_NQR_line_MHz": 2.43}, "O7": {"Vzz_1e21_V_per_m2": 13.4, "asymmetry": 0.2, "isotope": "17O", "quadrupole_coupling_size_MHz": 8.29, "highest_NQR_line_MHz": 2.47}, "O8": {"Vzz_1e21_V_per_m2": 13.6, "asymmetry": 0.13, "isotope": "17O", "quadrupole_coupling_size_MHz": 8.42, "highest_NQR_line_MHz": 2.52}, "O9": {"Vzz_1e21_V_per_m2": -13.9, "asymmetry": 0.68, "isotope": "17O", "quadrupole_coupling_size_MHz": 8.58, "highest_NQR_line_MHz": 2.39}, "O10": {"Vzz_1e21_V_per_m2": 13.3, "asymmetry": 0.28, "isotope": "17O", "quadrupole_coupling_size_MHz": 8.22, "highest_NQR_line_MHz": 2.43}, "O11": {"Vzz_1e21_V_per_m2": 13.5, "asymmetry": 0.25, "isotope": "17O", "quadrupole_coupling_size_MHz": 8.35, "highest_NQR_line_MHz": 2.48}, "O12": {"Vzz_1e21_V_per_m2": 13.8, "asymmetry": 0.18, "isotope": "17O", "quadrupole_coupling_size_MHz": 8.52, "highest_NQR_line_MHz": 2.54}, "O13": {"Vzz_1e21_V_per_m2": 13.6, "asymmetry": 0.31, "isotope": "17O", "quadrupole_coupling_size_MHz": 8.44, "highest_NQR_line_MHz": 2.49}, "O14": {"Vzz_1e21_V_per_m2": 13.6, "asymmetry": 0.19, "isotope": "17O", "quadrupole_coupling_size_MHz": 8.4, "highest_NQR_line_MHz": 2.5}}}, "structure": {"cell": {"a": 8.183, "b": 8.587, "c": 11.136, "alpha": 83.98, "beta": 73.14, "gamma": 75.34}, "sites": [["N", "2i", 0.1391, 0.3105, 0.217], ["N", "2i", 0.3226, 0.2518, 0.8043], ["H", "2i", 0.022, 0.3659, 0.1973], ["H", "2i", 0.0506, 0.8663, 0.1083], ["H", "2i", 0.0941, -0.0048, 0.8063], ["H", "2i", 0.1636, 0.3843, 0.2729], ["H", "2i", 0.1097, 0.1936, 0.0158], ["H", "2i", 0.1233, 0.2065, 0.2702], ["H", "2i", 0.2142, 0.2324, 0.7842], ["H", "2i", 0.283, 0.3891, 0.0448], ["H", "2i", 0.2894, 0.6913, 0.126], ["H", "2i", 0.2494, 0.0389, 0.0799], ["H", "2i", 0.2871, 0.3678, 0.8357], ["H", "2i", 0.3851, 0.5733, 0.2153], ["H", "2i", 0.4038, 0.23, 0.1214], ["H", "2i", 0.4217, 0.2447, 0.7214], ["H", "2i", 0.3791, 0.011, 0.8623], ["H", "2i", 0.5052, 0.1289, 0.8999], ["Cd", "2i", 0.0499, 0.786, 0.3676], ["Cd", "2i", 0.4518, 0.7238, 0.6062], ["C", "2i", 0.28, 0.2752, 0.0978], ["C", "2i", 0.2428, 0.1535, 0.0264], ["C", "2i", 0.3734, 0.1259, 0.8979], ["S", "2i", 0.1999, 0.5027, 0.5578], ["S", "2i", 0.2578, 0.6863, 0.8745], ["S", "2i", 0.3053, 1.0021, 0.4182], ["O", "2i", 0.0384, 0.1119, 0.8112], ["O", "2i", 0.084, 0.4111, 0.6485], ["O", "2i", 0.1003, 0.671, 0.5457], ["O", "2i", 0.1477, 0.5685, 0.9039], ["O", "2i", 0.1628, 1.0056, 0.3588], ["O", "2i", 0.2048, 0.8062, 0.776], ["O", "2i", 0.2319, 0.0627, 0.5464], ["O", "2i", 0.2375, 0.7746, 0.9874], ["O", "2i", 0.2984, 0.6742, 0.2125], ["O", "2i", 0.2674, 0.4283, 0.4331], ["O", "2i", 0.3492, 0.5015, 0.6082], ["O", "2i", 0.4224, 0.0995, 0.3368], ["O", "2i", 0.4072, 0.8317, 0.4244], ["O", "2i", 0.4451, 0.6063, 0.8205]], "relaxed_in": "r²SCAN+rVV10", "starting_structure": "a measured one from the Crystallography Open Database"}, "ground_state": {"method": "r²SCAN+rVV10", "program": "dft", "energy_above_hull_meV_per_atom": 69, "magnetic_order": "none"}, "notes_on_the_results": {"notes": ["By Löwdin's projections, N1's p orbital along the axis of Vzz holds 1.27 electrons, and the two across it 1.40 each on average; N2's p orbital along the axis of Vzz holds 1.27 electrons, and the two across it 1.41 each on average. These counts move charge from anions to cations, so they compare only between sites with like neighbours, and to about 0.03 electron. In our tests an imbalance of under 0.2 electron followed the gradient poorly.", "Where the asymmetry is near 1, Vzz's sign and axis say little."]}, "run_times": {"this_property": ["r²SCAN+rVV10 single point with electric field gradients (80 atoms, 60 k-points): 39 s on 16 vCPUs (AMD EPYC).", "r²SCAN+rVV10 single point (80 atoms, 60 k-points): 65 s on 16 vCPUs (AMD EPYC).", "Together these used 28 vCPU-minutes."]}}